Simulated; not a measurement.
{"formula": "AlSiO3", "space_group": "P-31m", "property": "Seebeck coefficient against doping and temperature", "of": {"carriers": "holes"}, "method": {"name": "Boltzmann equation at a constant relaxation time, on HSE06's bands with spin–orbit coupling, as our own script fitted them to its levels and r²SCAN's", "program": "The DFT code and BoltzTraP2 26.3.1", "known_error": "In our only tests with gaps over 1 eV in r²SCAN, on three oxides and TiCoSb, whose gaps reach 2.2 eV, it fell short of all 14 measured coefficients, typically by a third."}, "notes": ["BoltzTraP2 interpolated the bands from 205 k-points that symmetry leaves distinct, and misses further points near the edges by about 2 meV.", "Each mass is that of one parabolic band with as many holes and the same conductivity or Seebeck coefficient.", "The values without an axis are for grains of all orientations side by side.", "While one sign of carrier conducts, the coefficient depends on how the relaxation time changes with energy, and not on its length. The second set of values has scattering in proportion to the density of states, which in doped crystals missed measurements by more, nearly always falling short, and sometimes had the wrong sign.", "Doping only moves the Fermi level in the static crystal's bands, which is crude at 10²¹ per cm³. Phonon drag and polarons are left out, and whether the crystal can be so doped or so heated isn't calculated.", "The remaining notes are on the crystal's structure and ground state.", "The gap in r²SCAN is typically 20 to 30% too narrow, by our tests."], "caution": "Some of these results are doubtful; see the notes after them.", "structure": {"cell": {"a": 4.712, "c": 5.587}, "sites": [["Al", "2c", "1/3", "2/3", 0], ["Si", "2e", 0, 0, 0.292], ["O", "6k", 0.33, 0, 0.1871]], "relaxed_in": "r²SCAN", "starting_structure": "a calculated one from the Alexandria database"}, "values": {"net_doping_per_cm3": [1e+18, 1e+19, 1e+20, 1e+21], "seebeck_coefficient_microvolt_per_K": {"300 K": [510, 314, 139, 48], "600 K": [613, 416, 228, 102], "900 K": [687, 489, 298, 145]}, "seebeck_coefficient_with_scattering_by_density_of_states_microvolt_per_K": {"300 K": [453, 259, 92, -1], "600 K": [544, 347, 159, 20], "900 K": [602, 404, 212, 58]}, "seebeck_coefficient_by_axis_microvolt_per_K": {"a": {"300 K": [507, 311, 134, 38], "600 K": [603, 405, 216, 81], "900 K": [666, 469, 276, 117]}, "c": {"300 K": [512, 316, 140, 51], "600 K": [617, 420, 232, 108], "900 K": [694, 496, 304, 152]}}, "conductivity_over_relaxation_time_1e18_per_ohm_m_s": {"300 K": [0.032, 0.32, 3.1, 23], "600 K": [0.029, 0.29, 2.8, 22], "900 K": [0.025, 0.25, 2.4, 20]}, "conductivity_over_relaxation_time_by_axis_1e18_per_ohm_m_s": {"a": {"300 K": [0.013, 0.13, 1.3, 8.2], "600 K": [0.011, 0.11, 1.1, 7.4], "900 K": [0.0092, 0.092, 0.88, 6.4]}, "c": {"300 K": [0.071, 0.7, 6.8, 54], "600 K": [0.064, 0.64, 6.2, 51], "900 K": [0.057, 0.57, 5.6, 48]}}, "fermi_level_below_the_valence_band_top_eV": {"300 K": [-0.09, -0.03, 0.06, 0.25], "600 K": [-0.24, -0.12, 0.02, 0.22], "900 K": [-0.42, -0.24, -0.05, 0.19]}, "conductivity_mass_in_electron_masses": {"300 K": [0.87, 0.87, 0.91, 1.2], "600 K": [0.97, 0.98, 1.0, 1.3], "900 K": [1.1, 1.1, 1.2, 1.4]}, "seebeck_mass_in_electron_masses": {"300 K": [1.1, 1.1, 1.2, 1.6], "600 K": [1.3, 1.3, 1.3, 1.8], "900 K": [1.5, 1.5, 1.5, 1.9]}, "highest_power_factor_over_relaxation_time_1e10_W_per_m_K2_s": {"300 K": 6.0, "600 K": 23, "900 K": 42}, "doping_at_that_power_factor_per_cm3": {"300 K": 1e+20, "600 K": 1e+21, "900 K": 1e+21}, "seebeck_coefficient_at_that_power_factor_microvolt_per_K": {"300 K": 129, "600 K": 102, "900 K": 145}, "gap_of_these_bands_eV": 6.82}, "ground_state": {"method": "r²SCAN", "program": "dft", "energy_above_hull_meV_per_atom": 82, "magnetic_order": "none"}, "notes_on_the_results": {"notes": ["The bands are r²SCAN's, corrected by a fit to HSE06's own levels at 61 k-points. Near the edges the fit misses a point that is left out of it by about 7 meV, on average.", "The bands have a gap of 6.82 eV, against a gap of 5.89 eV in r²SCAN with spin–orbit coupling.", "Within 0.3 eV of their top, the valence bands have maxima at A (one valley). Valleys with a barrier of under 15 meV between them count as one.", "The highest power factor is sought among the dopings of 10¹⁷ to 10²¹ per cm³ that give the coefficient the carriers' own sign, and leave the Fermi level within 0.5 eV of the gap. At 600 and 900 K it is still rising at one of those limits."]}, "run_times": {"this_property": ["r²SCAN+SOC single point with band energies, 3 runs (10 atoms, 100 k-points): from 6 s (bands at 23 k-points) to 17 s (bands at 162 k-points) on 16 vCPUs (AMD EPYC), summing to 32 s.", "r²SCAN+SOC single point with band energies, 3 runs (10 atoms, 100 k-points): from 11 s (bands at 13 k-points) to 13 s (bands at 12 k-points) on 4 vCPUs (AMD EPYC), summing to 35 s.", "Gaussian-process model of a hybrid's correction to the bands, 3 runs: 1 to 2 s each on 4 vCPUs (AMD EPYC), summing to 4 s.", "HSE06+SOC single point with band energies, 2 runs (10 atoms, 4×4×4 k-mesh, light settings): 58 s (bands at 20 k-points) and 62 s (bands at 28 k-points) on 16 vCPUs (AMD EPYC).", "BoltzTraP2, band interpolation and Boltzmann transport (10 atoms, 4 bands, 205 irreducible k-points): 8 s on 4 vCPUs (AMD EPYC).", "BoltzTraP2, band interpolation and search for valleys (10 atoms, 4 bands, 205 irreducible k-points): 4 s on 4 vCPUs (AMD EPYC).", "Together these used 44 vCPU-minutes."]}}